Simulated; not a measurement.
{"formula": "KVTeO5", "space_group": "P2_1/c", "property": "band gap", "method": {"name": "HSE06, without phonons or spin–orbit coupling, but for the values that name the coupling", "program": "dft"}, "notes": ["HSE06's band edges were sought on its k-mesh, at points where the ground state's bands lie at or near their edges, and where its own levels pointed to a narrower gap. So a place that symmetry doesn't fix is usually taken from those bands, and is only rough.", "The change that spin–orbit coupling makes to the gap is from HSE06 made self-consistent with it.", "Coordinates of k are in the reciprocal axes of the conventional cell."], "values": {"band_gap_eV": 4.54, "gap_type": "direct", "valence_top_at": "near k = (0, 0, 0.47)", "conduction_bottom_at": "near k = (0, 0, 0.47)", "least_direct_gap_eV": 4.54, "band_gap_with_spin_orbit_eV": 4.53, "least_direct_gap_with_spin_orbit_eV": 4.53}, "structure": {"cell": {"a": 6.38, "b": 11.626, "c": 6.906, "beta": 105.91}, "sites": [["K", "4e", 0.1795, 0.1894, 0.164], ["V", "4e", 0.3417, 0.6211, 0.5957], ["Te", "4e", 0.2372, 0.5556, 0.0999], ["O", "4e", 0.1175, 0.0893, 0.5089], ["O", "4e", 0.1647, 0.6986, 0.6746], ["O", "4e", 0.19, 0.5485, 0.3635], ["O", "4e", 0.4634, 0.5159, 0.7819], ["O", "4e", 0.475, 0.2049, 0.9534]], "relaxed_in": "r²SCAN", "starting_structure": "a measured one from the Crystallography Open Database"}, "ground_state": {"method": "r²SCAN", "program": "dft", "energy_above_hull_meV_per_atom": 0, "band_gap_eV": 3.53, "band_gap_with_spin_orbit_eV": 3.52, "magnetic_order": "none"}, "notes_on_the_results": {"notes": ["The valence bands are as high at the zone-boundary point k = (0, 0.5, 0.5), to within 0.01 eV."], "on_the_method": {"known_error": "In our tests on 35 oxides of early transition metals to which it gave over 4 eV, HSE06's gap was always wider than the measured one, mostly an edge of absorption, by 1.0 eV on average."}}, "run_times": {"this_property": ["HSE06 single point with band energies, 2 runs (32 atoms): 24 s (12 k-points, bands at 7 k-points) and 33 s (8 k-points, bands at 2 k-points) on 16 vCPUs (AMD EPYC).", "HSE06+SOC single point with band energies (32 atoms, 8 k-points, bands at 2 k-points): 97 s on 32 vCPUs (AMD EPYC).", "Together these used 67 vCPU-minutes."]}}